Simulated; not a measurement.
{"formula": "AgTiPS5", "space_group": "P-1", "property": "band gap under pressure", "method": {"name": "r²SCAN+rVV10, from cells of slightly less and more volume with the shape and atoms relaxed, at 0 K", "program": "dft", "known_error": "In our tests of r²SCAN on nine mostly stiff crystals without moments, the gap's dE/d ln V was on average 1.0 eV from the measured one and its dE/dP 7 meV per GPa, though a soft crystal's error per GPa can be many times that."}, "notes": ["Its molecules, chains or layers are only weakly bound to one another, so the modulus, and any slope per GPa, is rough.", "The remaining notes are on the crystal's structure and ground state.", "r²SCAN+rVV10 puts Cu's and Ag's filled d levels too high, so such a compound's gap is typically 0.6 to 1.1 eV too narrow, and can close."], "caution": "Some of these results are doubtful; see the notes after them.", "structure": {"cell": {"a": 7.165, "b": 6.965, "c": 15.12, "alpha": 78.57, "beta": 89.7, "gamma": 77.27}, "sites": [["Ag", "2i", 0.0471, 0.2824, 0.3679], ["Ag", "2i", 0.4467, 0.7542, 0.8471], ["Ti", "2i", 0.2258, 0.4987, 0.5], ["Ti", "2i", 0.2731, 0.5024, -0.0002], ["P", "2i", 0.0648, 0.2019, 0.1395], ["P", "2i", 0.461, 0.6693, 0.6352], ["S", "2i", 0.0024, 0.4855, 0.8853], ["S", "2i", 0.0517, 0.2484, 0.5393], ["S", "2i", 0.0986, 0.0426, 0.2637], ["S", "2i", 0.1486, 0.859, 0.9355], ["S", "2i", 0.273, 0.5259, 0.3375], ["S", "2i", 0.2813, 0.4701, 0.6635], ["S", "2i", 0.3037, 0.1447, 0.0621], ["S", "2i", 0.4111, 0.9104, 0.6885], ["S", "2i", 0.4426, 0.7535, 0.4961], ["S", "2i", 0.4749, 0.6143, 0.0899]], "relaxed_in": "r²SCAN+rVV10", "starting_structure": "a guess, made by putting other elements into another crystal's structure, and relaxing or resizing it with learned potentials"}, "values": {"gap_slope_with_pressure_meV_per_GPa": -46.3, "gap_slope_with_log_volume_eV": 0.87, "least_direct_gap_slope_with_log_volume_eV": 0.72, "hydrostatic_bulk_modulus_GPa": 18.9}, "ground_state": {"method": "r²SCAN+rVV10", "program": "dft", "energy_above_hull_meV_per_atom": 9, "band_gap_eV": 0.92, "magnetic_order": "none"}, "notes_on_the_results": {"notes": ["With 2% less and more volume (steps of 0.02 in ln V), and the shape and atoms relaxed, the pressure changes by +0.42 and −0.34 GPa, which is a bulk modulus of 18.9 GPa. Each 1% of volume changes a by 0.12%, b by 0.64% and c by 0.25%, and the angles too.", "The r²SCAN+rVV10 gap changes by −17 meV when squeezed and by +18 meV when stretched, so dE/d ln V is 0.87 eV and dE/dP is −46.3 meV per GPa.", "The least direct gap changes by −15 meV when squeezed and by +14 meV when stretched, so its dE/d ln V is 0.72 eV and its dE/dP is −38.2 meV per GPa.", "A slope of under 1 eV in the volume is within the method's error, so even its sign is unsure."]}, "run_times": {"this_property": ["r²SCAN+rVV10 relaxation in a fixed cell, 11 runs (32 atoms, 60 k-points): from 28 s (1 step) to 88 s (5 steps) on 16 vCPUs (AMD EPYC), summing to 12 min.", "r²SCAN+rVV10 single point with band energies, 3 runs (32 atoms, 40 k-points): from 24 s (bands at 37 k-points) to 38 s (bands at 47 k-points) on 16 vCPUs (AMD EPYC), summing to 90 s.", "Together these used 3.7 vCPU-hours."]}}